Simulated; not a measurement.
{"formula": "Zn5GaAl2", "space_group": "Immm", "property": "relaxed structure and formation energy", "method": {"name": "r²SCAN", "program": "dft", "known_error": "On alloys and other crystals with few anions or none in our tests, it missed measured formation enthalpies by 0.05 eV per atom and volumes by 1.5% on average. Its competing phases and elements may have used any of our builds. Put on one zero, their energies agreed within 0.13 meV per atom in nine of ten, but about one magnetic run in fifty ended in another state."}, "notes": ["A learned potential took the relaxation's first steps, and DFT finished it. No distortion of lower symmetry was looked for, except any that an order of spins or orbitals brings, so the crystal may be unstable against one.", "The hull is built from a list of measured and predicted phases of these elements, in the same method. Most of those were relaxed by a learned potential and then loosely by DFT, which in a few left the potential's cell as it was.", "The states at the Fermi level are averaged over about 0.1 eV.", "A label such as Zn1 counts that element's sites, in the structure's order.", "The formation energy is relative to hcp Zn, α-Ga and fcc Al.", "Our list of phases has no other structure of this formula, so none was compared."], "values": {"formation_energy_eV_per_atom": 0.118, "energy_above_hull_meV_per_atom": 118, "cohesive_energy_eV_per_atom": 2.05, "band_gap_eV": 0.0, "states_at_fermi_level_per_eV_per_atom": 0.31, "unenhanced_sommerfeld_coefficient_mJ_per_K2_per_mol_of_atoms": 0.74, "density_g_per_cm3": 5.9, "volume_Å3_per_atom": 15.86, "magnetic_order": "none", "dimensions_of_bonding": 3, "is_polar": false, "nearest_neighbours_Å": {"Zn–Al": 2.63, "Zn–Zn": 2.66, "Ga–Al": 2.73}, "neighbours": {"Zn1": "10 Zn (8 at 2.70 and 2 at 2.95 Å) and 2 Al at 2.72 Å [cuboctahedron]", "Zn2": "3 Al (1 at 2.63 and 2 at 2.73 Å), 7 Zn at 2.66 to 2.95 Å and 2 Ga at 3.15 Å [anticuboctahedron]", "Ga": "4 Al at 2.73 Å, 2 Ga at 2.95 Å and 8 Zn at 3.15 Å", "Al": "7 Zn (2 at 2.63, 1 at 2.72 and 4 at 2.73 Å), 2 Ga at 2.73 Å and 2 Al at 2.95 Å"}, "lowest_mixture_of_other_formulas": [{"formula": "Zn", "share_of_atoms": 0.625}, {"formula": "Al", "share_of_atoms": 0.25}, {"formula": "Ga", "share_of_atoms": 0.125}], "energy_above_that_mixture_meV_per_atom": 118}, "structure": {"cell": {"a": 2.949, "b": 8.568, "c": 10.041}, "sites": [["Zn", "2a", 0, 0, 0], ["Zn", "8l", 0, 0.2861, 0.3675], ["Ga", "2d", 0.5, 0, 0.5], ["Al", "4i", 0, 0, 0.2713]], "relaxed_in": "r²SCAN", "before_relaxation": {"source": "a calculated one from the Alexandria database", "space_group": "Immm", "cell": {"a": 3.23, "b": 8.474, "c": 9.833}, "sites": [["Zn", "2a", 0, 0, 0], ["Zn", "8l", 0, 0.2883, 0.3658], ["Ga", "2d", 0.5, 0, 0.5], ["Al", "4i", 0, 0, 0.271]]}}, "notes_on_the_results": {"notes": ["No lower state came from starting with parallel spins."]}, "run_times": {"relaxation_and_ground_state": ["The learned potential PET-MAD, first guess at the structure, which DFT may not use (8 atoms): 20 s on 4 vCPUs (Intel Xeon).", "r²SCAN single point, 5 runs (8 atoms): from 4 s (288 k-points, light settings) to 9 s (288 k-points, spin-polarised, light settings) on 4 vCPUs (AMD EPYC), summing to 35 s.", "r²SCAN relaxation, 2 runs (8 atoms): 10 s (768 k-points, 7 steps) and 11 s (324 k-points, 8 steps) on 16 vCPUs.", "r²SCAN single point with band energies (8 atoms, 375 k-points, bands at 282 k-points): 4 s on 16 vCPUs (AMD EPYC).", "Together these used 10 vCPU-minutes."]}}